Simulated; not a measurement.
{"formula": "In2Nb3Se4S2", "space_group": "P-6m2", "property": "electric field gradients and quadrupole couplings", "method": {"name": "r²SCAN+rVV10", "program": "dft", "known_error": "In our tests on 74 crystals, 83 quadrupole couplings of various elements lay typically 10% from the measured ones, and within 25% four times in five, though small ones can be far off."}, "notes": ["The gradients are for atoms at rest. Vzz is the tensor's principal value of largest size. A coupling is the size of eQVzz/h, for the isotope's tabulated quadrupole moment Q (Stone, IAEA, INDC(NDS)-0833, 2021). A site's number counts its element's sites in the structure's order.", "Spin–orbit coupling is left out, which can move the gradients at and beside In. In our tests it moved some heavy elements' by next to nothing, and Bi's in Bi₂Se₃ by over half."], "caution": "The crystal's structure or ground state is in some doubt; see the notes after the results.", "values": {"sites": {"In": {"Vzz_1e21_V_per_m2": 3.73, "asymmetry": 0.0, "Vzz_axis": "along c", "isotope": "115In", "quadrupole_coupling_size_MHz": 69.6, "highest_NQR_line_MHz": 11.6}, "Nb1": {"Vzz_1e21_V_per_m2": -3.8, "asymmetry": 0.0, "isotope": "93Nb", "quadrupole_coupling_size_MHz": 29.4, "highest_NQR_line_MHz": 4.9}, "Nb2": {"Vzz_1e21_V_per_m2": -3.85, "asymmetry": 0.0, "isotope": "93Nb", "quadrupole_coupling_size_MHz": 29.8, "highest_NQR_line_MHz": 4.97}, "Se1": {"Vzz_1e21_V_per_m2": 1.2, "asymmetry": 0.0}, "Se2": {"Vzz_1e21_V_per_m2": -7.35, "asymmetry": 0.0}, "S": {"Vzz_1e21_V_per_m2": 0.8, "asymmetry": 0.0, "isotope": "33S", "quadrupole_coupling_size_MHz": 1.34, "highest_NQR_line_MHz": 0.671}}}, "structure": {"cell": {"a": 3.437, "c": 23.38}, "sites": [["In", "2g", 0, 0, 0.1849], ["Nb", "1a", 0, 0, 0], ["Nb", "2g", 0, 0, 0.3506], ["Se", "2h", "1/3", "2/3", 0.0716], ["Se", "2h", "1/3", "2/3", 0.4221], ["S", "2h", "1/3", "2/3", 0.2852]], "relaxed_in": "r²SCAN+rVV10", "starting_structure": "a calculated one, made by putting other elements into a structure from the Materials Project or the Crystallography Open Database and relaxing it with the learned potential PET-OMat"}, "ground_state": {"method": "r²SCAN+rVV10", "program": "dft", "energy_above_hull_meV_per_atom": 55, "magnetic_order": "none"}, "notes_on_the_results": {"notes": ["By Löwdin's projections, In's p orbital along the axis of Vzz holds 0.37 electrons, and the two across it 0.45 each on average. These counts move charge from anions to cations, so they compare only between sites with like neighbours, and to about 0.03 electron. In our tests an imbalance of under 0.2 electron followed the gradient poorly.", "At Nb1, Nb2, Se1, Se2 and S, a coarser mesh of k-points may change the gradient by up to a quarter, or by 0.04 × 10²¹ V/m² where it is small.", "The remaining notes are on the crystal's structure and ground state.", "The crystal's relaxation moved far from the starting structure."]}, "run_times": {"this_property": ["r²SCAN+rVV10 single point with electric field gradients, 2 runs (11 atoms): 13 s (588 k-points) and 14 s (1,083 k-points) on 16 vCPUs (AMD EPYC).", "r²SCAN+rVV10 single point (11 atoms, 588 k-points): 15 s on 16 vCPUs (AMD EPYC).", "Together these used 11 vCPU-minutes."]}}